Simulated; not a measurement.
{"formula": "Be(IO3)2", "space_group": "C2/c", "property": "electric field gradients and quadrupole couplings", "method": {"name": "r²SCAN+rVV10", "program": "dft", "known_error": "In our tests on 74 crystals, 83 quadrupole couplings of various elements lay typically 10% from the measured ones, and within 25% four times in five, though small ones can be far off."}, "notes": ["The gradients are for atoms at rest. Vzz is the tensor's principal value of largest size. A coupling is the size of eQVzz/h, for the isotope's tabulated quadrupole moment Q (Stone, IAEA, INDC(NDS)-0833, 2021). A site's number counts its element's sites in the structure's order.", "Spin–orbit coupling is left out, which can move the gradients at and beside I. In our tests it moved some heavy elements' by next to nothing, and Bi's in Bi₂Se₃ by over half.", "The remaining notes are on the crystal's structure and ground state.", "The gap in r²SCAN+rVV10 is typically 20 to 30% too narrow, by our tests."], "caution": "Some of these results are doubtful; see the notes after them.", "values": {"sites": {"Be": {"Vzz_1e21_V_per_m2": 0.106, "asymmetry": 0.99, "isotope": "9Be", "quadrupole_coupling_size_MHz": 0.136, "highest_NQR_line_MHz": 0.078}, "I": {"Vzz_1e21_V_per_m2": -59.2, "asymmetry": 0.06, "Vzz_axis": "at 68° to its shortest bond (to O)", "isotope": "127I", "quadrupole_coupling_size_MHz": 985, "highest_NQR_line_MHz": 295}, "O1": {"Vzz_1e21_V_per_m2": 13.6, "asymmetry": 0.16, "isotope": "17O", "quadrupole_coupling_size_MHz": 8.4, "highest_NQR_line_MHz": 2.51}, "O2": {"Vzz_1e21_V_per_m2": 14.6, "asymmetry": 0.24, "isotope": "17O", "quadrupole_coupling_size_MHz": 9.06, "highest_NQR_line_MHz": 2.69}, "O3": {"Vzz_1e21_V_per_m2": 14.7, "asymmetry": 0.25, "isotope": "17O", "quadrupole_coupling_size_MHz": 9.07, "highest_NQR_line_MHz": 2.69}}}, "structure": {"cell": {"a": 8.868, "b": 13.94, "c": 4.609, "beta": 111.81}, "sites": [["Be", "4e", 0, 0.1944, 0.25], ["I", "8f", 0.1909, 0.382, 0.2235], ["O", "8f", 0.094, 0.1256, 0.5455], ["O", "8f", 0.1335, 0.2564, 0.1643], ["O", "8f", 0.1228, 0.4123, 0.5399]], "relaxed_in": "r²SCAN+rVV10", "starting_structure": "a calculated one from the Alexandria database"}, "ground_state": {"method": "r²SCAN+rVV10", "program": "dft", "energy_above_hull_meV_per_atom": 15, "magnetic_order": "none"}, "notes_on_the_results": {"notes": ["Among the atoms of I, Vzz lies along 2 different directions.", "By Löwdin's projections, I's p orbital along the axis of Vzz holds 1.19 electrons, and the two across it 0.82 each on average. These counts move charge from anions to cations, so they compare only between sites with like neighbours, and to about 0.03 electron. In our tests such counts followed large changes of a gradient, but not always those of about 10%.", "Where the asymmetry is near 1, Vzz's sign and axis say little."]}, "run_times": {"this_property": ["r²SCAN+rVV10 single point with electric field gradients (18 atoms, 160 k-points): 11 s on 16 vCPUs (AMD EPYC).", "r²SCAN+rVV10 single point (18 atoms, 160 k-points): 16 s on 16 vCPUs (AMD EPYC).", "Together these used 7.2 vCPU-minutes."]}}